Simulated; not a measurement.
{"reaction": "Se(iBu)2 → Se(iBu) + iBu", "what": "Loss of iBu from diisobutylselenium as a radical, in the gas", "ligands": {"iBu": "isobutyl"}, "about": "Each species is calculated as one uncharged molecule in vacuum, in its lowest form found, whatever its form in a real solid, liquid or vapour. Molecules are chosen to fill series, and some have never been made.", "series": ["Loss of iBu from M(iBu)2 as a radical, in the gas", "Loss of X from SeX2 as a radical, in the gas", "Loss of iBu from Se(iBu)Z as a radical, in the gas"], "method": {"program": "The DFT code, in Gaussian basis sets, with all electrons and scalar relativity (X2C).", "structures": "Shapes, conformers and spins were searched with the learned potential OrbMol-v2. The lowest few of each spin were then relaxed in PBE0-D3(BJ), which also gave the harmonic vibrations. That used x2c-TZVPPall on C and H, and the energies' basis on other atoms.", "energies": "Single points on those structures, each with a search for lower electronic states, in x2c-TZVPPall (quadruple zeta from K on) with added diffuse functions, and with no counterpoise correction. Open shells are unrestricted, and so is a singlet where that lowers it. Each species has the spin that is lowest in ωB97M-V, which is the main method. ωB97M(2) is a double hybrid.", "CCSD(T)": "On restricted Hartree–Fock orbitals, in x2c-TZVPPall, plus MP2's change on going to x2c-QZVPPall with added diffuse functions. Hf to Hg instead have cc-pwCVTZ-PP and cc-pwCVQZ-PP, with core potentials. The valence is correlated, with any shells just under it, and the rest is frozen. It isn't extrapolated to a complete basis.", "thermal_terms": "An ideal gas at 1 bar, of rigid rotors with PBE0-D3(BJ)'s unscaled harmonic vibrations. The entropy of modes under about 100 cm⁻¹ is damped by Grimme's formula. Only one conformer counts, so entropies and free energies of floppy molecules are rough. All the methods share these terms, and the spin–orbit shift.", "charges_and_bond_orders": "Intrinsic charges and spin populations come from the DFT code's own form of intrinsic atomic orbitals, and bond orders are Wiberg–Mayer indices in similar orbitals.", "spin_orbit_coupling": "Only degenerate radicals' first-order lowering is counted, from their PBE0 orbitals, or for a free atom from the DFT code's built-in PBE atom."}, "check_against_measurements": "On 36 measured main-group bond enthalpies (nearly all to H, halogens or alkyls, and none of them to Ga or In), ωB97M-V is off by a mean of 10 kJ/mol (3.1%), and passes the marks that were set beforehand. Its changes between like molecules are 18% off, and 40 of the 40 clear ones have the right sign. The other methods' mean errors are PBE0-D3(BJ) 4.7% on 39, r²SCAN-D4 5.4% on 39, ωB97M(2) 3.3%, CCSD(T) 3.3% on 38. Cases that the two ωB97M functionals were probably fitted to don't count for those.", "check_of_the_search": "Of 139 random reactions that were searched again, with 2.5 times the effort and other random starts, 0 of 263 species and 2 of 32 saddles came out over 4 kJ/mol lower. The largest fall in a barrier was 41 kJ/mol (13%). The reaction enthalpies moved by a mean of 0.1 kJ/mol (0.04%). That leaves out 1 whose repeat hadn't ended.", "products_less_reactants": {"enthalpy_at_298_K_kJ_per_mol": {"ωB97M-V": 266.2, "PBE0-D3(BJ)": 263.9, "r²SCAN-D4": 248.2, "ωB97M(2)": 277.7, "CCSD(T)": 273.3}, "agreement": "The 5 values agree on its sign. They span 29 kJ/mol, or 11% of ωB97M-V's.", "its_parts_kJ_per_mol": {"ωB97M-V electronic energy": 282.2, "spin–orbit shift": 0.0, "PBE0-D3(BJ) zero-point energy": -18.1, "heating to 298 K": 2.1}, "PBE0-D3(BJ)_entropy_at_298_K_J_per_mol_K": 201, "ωB97M-V_Gibbs_energy_at_1_bar_kJ_per_mol": {"298 K": 206, "500 K": 163, "700 K": 119}, "D3(BJ)_dispersion's_part_of_PBE0's_value_kJ_per_mol": 14.5}, "the_broken_bond_in_PBE0-D3(BJ)": {"ligand": "iBu", "distances_Å": {"Se–C": 1.951}, "bond_order": 0.99, "relaxed_force_constant_N_per_m": 248, "ligand's_intrinsic_charge_e": -0.06, "ligand's_Bader_charge_e": -0.07, "electronic_energy_to_part_the_unrelaxed_fragments_kJ_per_mol": 311, "their_relaxation_afterwards_kJ_per_mol": {"the rest": -1, "the ligand": -30}}, "ceilings_on_the_rate": {"method": "A rough ceiling, as no path was searched: the equilibrium constant, times the rate at which the two products would rejoin if every collision of hard spheres 5 Å across did so, and at most kT/h. A barrier to rejoining, a change of spin or the need to line up makes the real rate lower, perhaps by powers of ten. It's the forward rate alone, in the high-pressure limit, so a small molecule at a reactor's pressure can be far slower, and a surface far faster. The rates aren't checked against measurements, and an error of 10 kJ/mol changes one 8-fold at 300 °C. The methods share their entropies, whose error can be tenfold too, and isn't in the spread.", "200 °C": {"log10_of_the_rate_per_s": {"ωB97M-V": -8.9, "PBE0-D3(BJ)": -8.6, "r²SCAN-D4": -6.9, "ωB97M(2)": -10.1, "CCSD(T)": -9.6}, "spread_across_methods_in_powers_of_ten": 3.3, "in_ωB97M-V": {"set_by": "the products' parting", "ΔH_kJ_per_mol": 266, "log10_of_the_prefactor_of_exp(−ΔH/RT)_per_s": 20.5}}, "300 °C": {"log10_of_the_rate_per_s": {"ωB97M-V": -3.7, "PBE0-D3(BJ)": -3.5, "r²SCAN-D4": -2.0, "ωB97M(2)": -4.7, "CCSD(T)": -4.3}, "spread_across_methods_in_powers_of_ten": 2.7, "in_ωB97M-V": {"set_by": "the products' parting", "ΔH_kJ_per_mol": 265, "log10_of_the_prefactor_of_exp(−ΔH/RT)_per_s": 20.5}}, "400 °C": {"log10_of_the_rate_per_s": {"ωB97M-V": 0.0, "PBE0-D3(BJ)": 0.2, "r²SCAN-D4": 1.4, "ωB97M(2)": -0.9, "CCSD(T)": -0.6}, "spread_across_methods_in_powers_of_ten": 2.3, "in_ωB97M-V": {"set_by": "the products' parting", "ΔH_kJ_per_mol": 265, "log10_of_the_prefactor_of_exp(−ΔH/RT)_per_s": 20.5}}}, "species": [{"species": "Se(iBu)2", "name": "diisobutylselenium", "formula": "C8H18Se", "spin": "singlet", "starts_relaxed": {"by the learned potential": 32, "by DFT, until clearly higher": 3}, "in_PBE0-D3(BJ)": {"bonds_to_the_centre": [{"ligand": "iBu", "count": 2, "distances_Å": {"Se–C": 1.951}, "bond_order": 0.99, "relaxed_force_constant_N_per_m": 248, "ligand's_intrinsic_charge_e": -0.06}], "angles_degrees": {"C–Se–C": [97]}, "centre's_charge_e": {"intrinsic": 0.12, "Bader": 0.14}, "dipole_moment_D": 1.63, "highest_filled_level_eV": -5.96, "orbital_gap_eV": 5.71, "zero_point_energy_kJ_per_mol": 642.9, "entropy_at_298_K_J_per_mol_K": 461, "strongest_harmonic_infrared_bands_[cm⁻¹,km/mol]": [[3037, 118], [3063, 35], [3110, 65], [3118, 119], [3129, 37]], "atoms_Å": "Se 0.000 0.000 0.000; C 1.098 3.235 -0.064; C 2.073 2.079 -0.209; C 3.480 2.494 0.205; C 1.638 0.869 0.606; H 1.067 3.581 0.973; H 0.089 2.936 -0.352; H 1.397 4.080 -0.688; H 2.104 1.785 -1.264; H 4.195 1.680 0.064; H 3.823 3.350 -0.379; H 3.503 2.781 1.260; H 1.439 1.155 1.642; H 2.418 0.106 0.627; C 2.319 -2.701 -2.387; C 1.559 -2.209 -1.161; C 0.657 -3.298 -0.606; C 0.775 -0.954 -1.516; H 2.905 -3.592 -2.153; H 1.627 -2.961 -3.192; H 3.002 -1.938 -2.767; H 2.293 -1.945 -0.391; H 1.235 -4.176 -0.314; H -0.070 -3.613 -1.361; H 0.107 -2.944 0.268; H -0.072 -1.200 -2.161; H 1.396 -0.239 -2.058"}}, {"species": "Se(iBu)", "name": "isobutylselenium", "formula": "C4H9Se", "spin": "doublet", "⟨S²⟩_in_ωB97M-V": 0.753, "starts_relaxed": {"by the learned potential": 24, "by DFT, until clearly higher": 2}, "in_PBE0-D3(BJ)": {"bonds_to_the_centre": [{"ligand": "iBu", "count": 1, "distances_Å": {"Se–C": 1.943}, "bond_order": 1.03, "relaxed_force_constant_N_per_m": 242, "ligand's_intrinsic_charge_e": -0.02}], "centre's_charge_e": {"intrinsic": 0.02, "Bader": 0.04}, "centre's_intrinsic_spin_population": 0.99, "dipole_moment_D": 1.69, "highest_filled_level_eV": -6.25, "orbital_gap_eV": 2.59, "zero_point_energy_kJ_per_mol": 318.6, "entropy_at_298_K_J_per_mol_K": 349, "strongest_harmonic_infrared_bands_[cm⁻¹,km/mol]": [[1404, 20], [1498, 24], [3038, 41], [3114, 40], [3124, 54]], "atoms_Å": "Se 0.000 0.000 0.000; C -3.076 -1.098 -0.914; C -2.921 0.293 -0.321; C -3.164 0.288 1.179; C -1.577 0.913 -0.674; H -4.066 -1.505 -0.700; H -2.333 -1.777 -0.488; H -2.942 -1.087 -1.998; H -3.673 0.945 -0.785; H -2.425 -0.341 1.682; H -3.094 1.294 1.599; H -4.155 -0.106 1.412; H -1.433 0.969 -1.757; H -1.496 1.937 -0.298"}}, {"species": "iBu", "name": "isobutyl radical", "formula": "C4H9", "smiles": "[CH2]C(C)C", "spin": "doublet", "⟨S²⟩_in_ωB97M-V": 0.753}], "run_times": ["search over shapes, conformers and spins, with the learned potential OrbMol-v2, 3 runs (13 to 27 atoms): 25 to 146 s each on 4 vCPUs (AMD EPYC).", "PBE0-D3(BJ) relaxations and vibrations, in the DFT code (27 atoms): 171 s on 16 vCPUs (AMD EPYC).", "single points in four functionals, with PBE0's charges and bond orders, in the DFT code (27 atoms): 107 s on 16 vCPUs (AMD EPYC).", "PBE0-D3(BJ) relaxations and vibrations, in the DFT code, 2 runs (13 to 14 atoms): 43 to 240 s each on 4 vCPUs (AMD EPYC).", "single points in four functionals, with PBE0's charges and bond orders, in the DFT code, 2 runs (13 to 14 atoms): 35 to 161 s each on 4 vCPUs (AMD EPYC).", "CCSD(T) in a triple-zeta basis, and MP2 in a quadruple-zeta one, in the DFT code (27 atoms): 33 s on one H200.", "CCSD(T) in a triple-zeta basis, and MP2 in a quadruple-zeta one, in the DFT code (14 atoms): 495 s on 16 vCPUs (AMD EPYC).", "CCSD(T) in a triple-zeta basis, and MP2 in a quadruple-zeta one, in the DFT code (13 atoms): 80 s on 8 vCPUs (AMD EPYC).", "PBE0-D3(BJ) single points of the two unrelaxed fragments, in the DFT code (14 atoms): 13 s on 8 vCPUs (AMD EPYC)."]}